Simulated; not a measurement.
{"formula": "Ca2Pd4GaAs3", "space_group": "P-4m2", "property": "plasma frequency and Fermi velocity", "method": {"name": "r²SCAN", "program": "The DFT code and BoltzTraP2 26.3.1", "known_error": "In our tests on 28 metals, its plasma frequencies missed the measured ones by 13% in the median and were mostly too high, most of all in the magnets Fe and FeSn, at 1.7 and 2.6 times the measured."}, "notes": ["BoltzTraP2 interpolated the bands from 702 irreducible k-points. The sums over the Fermi surface are at 300 K, without spin–orbit coupling. The plasma frequency is Drude's, unscreened. All electrons are taken to have one mean free path λ, which isn't calculated. Correlations that make electrons heavier are left out."], "structure": {"cell": {"a": 4.219, "c": 10.568}, "sites": [["Ca", "2g", 0, 0.5, 0.2433], ["Pd", "1a", 0, 0, 0], ["Pd", "1b", 0.5, 0.5, 0], ["Pd", "2g", 0, 0.5, 0.6335], ["Ga", "1c", 0.5, 0.5, 0.5], ["As", "1d", 0, 0, 0.5], ["As", "2g", 0, 0.5, 0.8651]], "relaxed_in": "r²SCAN", "starting_structure": "a calculated one from the Alexandria database"}, "values": {"plasma_frequency_eV": 4.39, "rms_fermi_velocity_1e5_m_per_s": 5.21, "resistivity_times_mean_free_path_1e-16_ohm_m2": 13.8, "lowest_plasma_frequency_eV": 3.71, "highest_plasma_frequency_eV": 4.69, "resistivity_times_mean_free_path_along_best_axis_1e-16_ohm_m2": 11.9, "resistivity_times_mean_free_path_along_worst_axis_1e-16_ohm_m2": 20.0}, "ground_state": {"method": "r²SCAN", "program": "dft", "energy_above_hull_meV_per_atom": 69, "magnetic_order": "none"}, "notes_on_the_results": {"notes": ["The plasma frequency is 4.69 eV in the ab plane and 3.71 along c, with a root mean square of 4.39. On their own k-mesh, these sums have 0.51 states per eV and atom at the Fermi level.", "The resistivity times λ is 11.9 × 10⁻¹⁶ Ω m² in the ab plane and 20.0 along c, with a harmonic mean of 13.8."]}, "run_times": {"this_property": ["r²SCAN single point with band energies (10 atoms, 256 k-points, bands at 50 k-points): 22 s on 4 vCPUs (AMD EPYC).", "r²SCAN single point with band energies, 6 runs (10 atoms, 256 k-points): from 16 s (bands at 126 k-points) to 33 s (bands at 320 k-points) on 16 vCPUs (AMD EPYC), summing to 2.6 min.", "BoltzTraP2, band interpolation and Boltzmann transport, 4 runs (10 atoms, 6 bands): from 4 s (50 irreducible k-points) to 7 s (702 irreducible k-points) on 4 vCPUs (AMD EPYC), summing to 20 s.", "Together these used 44 vCPU-minutes."]}}